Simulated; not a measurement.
{"formula": "VO", "space_group": "Pmmn", "property": "magnetic ground state among collinear orders", "method": {"name": "r²SCAN+U (U = 1 eV on V)", "program": "dft", "known_error": "On oxides and halides with a U in our tests, it told rightly whether a magnet has a net moment or is an antiferromagnet in 158 of 184, missed measured ordered moments by 0.3 μB on average, and gave an order to 10 of 11 that really have none. Its competing phases and elements may have used one too. Put on one zero, their energies agreed within 0.13 meV per atom in nine of ten, but about one magnetic run in fifty ended in another state."}, "notes": ["The moments are spins alone, and a site's is that within a sphere whose radius is about 0.4 of its atom's shortest bond.", "In our tests on oxides, the gap in r²SCAN with a U missed measured ones by 0.5 eV on average, and was about as often too wide as too narrow."], "caution": "Some of these results are doubtful; see the notes after them.", "values": {"magnetic_order": "antiferromagnetic", "kind_of_order_is_decided_in_this_method": true, "net_moment_μB_per_formula_unit": 0.0, "site_moments_μB": {"V": [2.17, -2.17]}, "list_of_orders": [{"order": "spins opposed in 2/3 of the V–V pairs at 3.10 Å and 1/3 at 4.39 Å", "energy_meV_per_magnetic_atom": -292}, {"order": "spins opposed in 2/3 of the V–V pairs at 3.10 Å and 1/6 at 4.39 Å", "energy_meV_per_magnetic_atom": -283}, {"order": "spins opposed in 2/3 of the V–V pairs at 3.10 Å and none at 4.39 Å", "energy_meV_per_magnetic_atom": -274}, {"order": "spins opposed in 7/12 of the V–V pairs at 3.10 Å and 2/3 at 4.39 Å", "energy_meV_per_magnetic_atom": -270}, {"order": "spins opposed in half of the V–V pairs at 3.10 Å and all at 4.39 Å", "energy_meV_per_magnetic_atom": -244}, {"order": "the ground state's order (spins opposed in half of the V–V pairs at 3.10 Å and 2/3 at 4.39 Å)", "energy_meV_per_magnetic_atom": -241}, {"order": "parallel spins", "energy_meV_per_magnetic_atom": 0}]}, "structure": {"origin_choice": 2, "cell": {"a": 3.149, "b": 4.299, "c": 2.958}, "sites": [["V", "2a", 0.25, 0.25, 0.2146], ["O", "2b", 0.25, 0.75, 0.2818]], "relaxed_in": "r²SCAN+U (U = 1 eV on V)", "starting_structure": "a calculated one from the Materials Project"}, "ground_state": {"method": "r²SCAN+U", "program": "dft", "energy_above_hull_meV_per_atom": 0}, "notes_on_the_results": {"notes": ["By their coarse meshes of k-points, the list's energies can be several meV off.", "The crystal's relaxation began in space group P4/nmm with 4 atoms in the primitive cell, and didn't keep that symmetry.", "The lowest calculated mixture of competing phases rests on the fitted energy of V, with which that metal's compounds are usually off by 0.1 eV for each of its atoms, and seldom by over 0.3. Alloys and other metal-rich compounds of V are left out in r²SCAN+U, and one of them might lower the mixture.", "Spins are opposed in all of the V–V pairs at 2.95 Å and in none at 3.15 Å. The spins form (001) layers 1.3 to 1.7 Å apart, two up and two down. In the usual tetragonal axes of the undistorted crystal, they are (100) layers. The pairs that O bridges at over 140° are V–O–V at 4.30 Å (169°), all parallel; and V–O–V at 4.32 Å (180°), all opposed.", "This is the lowest state found from 12 collinear starts. The list's distances and energies, per V, are from rougher runs with fewer k-points, on the structure relaxed from parallel spins. With the two compared states relaxed and with the full k-points, this state lies 329 meV per V below parallel spins. The order that is lowest in the list ends 16.1 meV per V above this one. The list leaves out further states, from −267 up."]}}